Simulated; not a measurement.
{"formula": "ScO", "space_group": "P6_3/m", "property": "band gap", "method": {"name": "HSE06, without phonons or spin–orbit coupling", "program": "dft", "known_error": "In our tests HSE06 closed several narrow gaps, of up to 0.3 eV, and an optical one of 0.75 eV. A zero can also be false where the real crystal has a lower symmetry."}, "notes": ["The calculation keeps the crystal's symmetry, so it could miss a gap that needs orbitals or charges to order, or atoms to pair."], "caution": "The crystal's structure or ground state is in some doubt; see the notes after the results.", "structure": {"cell": {"a": 8.03, "c": 3.519}, "sites": [["Sc", "6h", 0.1262, 0.4406, 0.25], ["O", "6h", 0.0308, 0.6584, 0.25]], "relaxed_in": "r²SCAN", "starting_structure": "a calculated one from the Alexandria database"}, "values": {"band_gap_eV": 0.0}, "ground_state": {"method": "r²SCAN", "program": "dft", "energy_above_hull_meV_per_atom": 115, "band_gap_eV": 0.0, "magnetic_order": "none"}, "notes_on_the_results": {"notes": ["The remaining notes are on the crystal's structure and ground state.", "Another structure of this formula, one from the Materials Project in space group Fm-3m, lies 17 meV per atom below the crystal."]}, "run_times": {"this_property": ["HSE06 single point with band energies (12 atoms, 128 k-points, bands at 5 k-points): 36 s on 16 vCPUs (Intel Xeon)."]}}